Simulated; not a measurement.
{"series": "dissociative adsorption, as the face changes (reaction: PCl₃(g) → PCl₂* + Cl*; crystal: Ge; cover of the other sites: H)", "what_changes": "the face", "about": "These values are gathered from the members' own records, and the series may have further members that aren't given here. A pair of members is compared in the methods that have both. The methods disagree on it if two put it in opposite orders, each by more than any stated margin, and it's otherwise too close to tell if one is within that margin. Signs are counted likewise. A percentage is null where the mean size is within the margin. Agreement between methods doesn't show that they're right.", "quantities": [{"quantity": "the barrier from the lowest earlier minimum on the surface to the saddle, in eV", "methods_and_checks": ["Plane-wave PAW DFT on slabs in the DFT code, with no zero-point terms. A learned potential proposed the structures, r²SCAN+rVV10 converged them, and any other method is a single point on those. This sort of step missed our check against measurements. Against 3 measured activation energies of hydrides' and HCl's sticking on Si(001) and Ge(001), with zero-point terms added and the lowest of our mechanisms for each, r²SCAN+rVV10 was off by 0.33 eV on average (98% of their mean size), and too low in each. On the same structures the error was 0.26 eV (77%) in HSE06-D3(BJ), 0.21 eV (62%) in rev-vdW-DF2, 0.19 eV (57%) in RPBE. An apparent activation energy of sticking is only a rough measure of the saddle's energy from the gas. RPBE has no dispersion term, so can put a state that dispersion binds, as it does a large adsorbed molecule, far too high. The methods' agreement is therefore also counted without it. A value “on a cluster” is a hybrid's on the slab, corrected to the named method on a cluster that is cut from it, and so isn't independent of that hybrid's."], "members": [{"member": "(001)-2×1, at the two atoms of one dimer (bare Ge and bare Ge)", "note": "Its own record lists a doubt.", "r²SCAN+rVV10": 0.63, "HSE06-D3(BJ)": 0.78, "rev-vdW-DF2": 0.54, "RPBE": 0.38, "ωB97M-V on a cluster": 0.85}, {"member": "(110), at two bonded surface atoms (bare Ge and bare Ge)", "note": "Its own record lists a doubt.", "r²SCAN+rVV10": 0.41, "HSE06-D3(BJ)": 0.57, "rev-vdW-DF2": 0.35, "RPBE": 0.29, "ωB97M-V on a cluster": 0.64}], "agreement": {"margin": 0.03, "all methods but RPBE and ωB97M-V on a cluster": {"on_each_member's_sign": {"agree": 2, "disagree": 0}, "on_each_pair's_order": {"agree": 1, "disagree": 0}}, "all methods": {"on_each_member's_sign": {"agree": 2, "disagree": 0}, "on_each_pair's_order": {"agree": 1, "disagree": 0}}, "HSE06-D3(BJ) against r²SCAN+rVV10": {"on_each_member's_sign": {"agree": 2, "disagree": 0}, "on_each_pair's_order": {"agree": 1, "disagree": 0}, "mean_difference": 0.155, "mean_absolute_difference_as_percent_of_the_mean_size": 29.8, "mean_absolute_difference_in_changes_between_members_as_percent_of_their_mean_size": 4.5}, "rev-vdW-DF2 against r²SCAN+rVV10": {"on_each_member's_sign": {"agree": 2, "disagree": 0}, "on_each_pair's_order": {"agree": 1, "disagree": 0}, "mean_difference": -0.075, "mean_absolute_difference_as_percent_of_the_mean_size": 14.4, "mean_absolute_difference_in_changes_between_members_as_percent_of_their_mean_size": 13.6}, "RPBE against r²SCAN+rVV10": {"on_each_member's_sign": {"agree": 2, "disagree": 0}, "on_each_pair's_order": {"agree": 1, "disagree": 0}, "mean_difference": -0.185, "mean_absolute_difference_as_percent_of_the_mean_size": 35.6, "mean_absolute_difference_in_changes_between_members_as_percent_of_their_mean_size": 59.1}, "ωB97M-V on a cluster against r²SCAN+rVV10": {"on_each_member's_sign": {"agree": 2, "disagree": 0}, "on_each_pair's_order": {"agree": 1, "disagree": 0}, "mean_difference": 0.225, "mean_absolute_difference_as_percent_of_the_mean_size": 43.3, "mean_absolute_difference_in_changes_between_members_as_percent_of_their_mean_size": 4.5}}}, {"quantity": "the largest rise on the whole way from the reactants to the products, any desorption included, in eV", "methods_and_checks": ["Plane-wave PAW DFT on slabs in the DFT code, with no zero-point terms. A learned potential proposed the structures, r²SCAN+rVV10 converged them, and any other method is a single point on those. This sort of step missed our check against measurements. Against 3 measured activation energies of hydrides' and HCl's sticking on Si(001) and Ge(001), with zero-point terms added and the lowest of our mechanisms for each, r²SCAN+rVV10 was off by 0.33 eV on average (98% of their mean size), and too low in each. On the same structures the error was 0.26 eV (77%) in HSE06-D3(BJ), 0.21 eV (62%) in rev-vdW-DF2, 0.19 eV (57%) in RPBE. An apparent activation energy of sticking is only a rough measure of the saddle's energy from the gas. RPBE has no dispersion term, so can put a state that dispersion binds, as it does a large adsorbed molecule, far too high. The methods' agreement is therefore also counted without it. A value “on a cluster” is a hybrid's on the slab, corrected to the named method on a cluster that is cut from it, and so isn't independent of that hybrid's."], "members": [{"member": "(001)-2×1, at the two atoms of one dimer (bare Ge and bare Ge)", "note": "Its own record lists a doubt.", "r²SCAN+rVV10": 0.63, "HSE06-D3(BJ)": 0.78, "rev-vdW-DF2": 0.54, "RPBE": 0.45, "ωB97M-V on a cluster": 0.85}, {"member": "(110), at two bonded surface atoms (bare Ge and bare Ge)", "note": "Its own record lists a doubt.", "r²SCAN+rVV10": 0.41, "HSE06-D3(BJ)": 0.57, "rev-vdW-DF2": 0.35, "RPBE": 0.67, "ωB97M-V on a cluster": 0.64}], "agreement": {"margin": 0.03, "all methods but RPBE and ωB97M-V on a cluster": {"on_each_member's_sign": {"agree": 2, "disagree": 0}, "on_each_pair's_order": {"agree": 1, "disagree": 0}}, "all methods": {"on_each_member's_sign": {"agree": 2, "disagree": 0}, "on_each_pair's_order": {"agree": 0, "disagree": 1}}, "HSE06-D3(BJ) against r²SCAN+rVV10": {"on_each_member's_sign": {"agree": 2, "disagree": 0}, "on_each_pair's_order": {"agree": 1, "disagree": 0}, "mean_difference": 0.155, "mean_absolute_difference_as_percent_of_the_mean_size": 29.8, "mean_absolute_difference_in_changes_between_members_as_percent_of_their_mean_size": 4.5}, "rev-vdW-DF2 against r²SCAN+rVV10": {"on_each_member's_sign": {"agree": 2, "disagree": 0}, "on_each_pair's_order": {"agree": 1, "disagree": 0}, "mean_difference": -0.075, "mean_absolute_difference_as_percent_of_the_mean_size": 14.4, "mean_absolute_difference_in_changes_between_members_as_percent_of_their_mean_size": 13.6}, "RPBE against r²SCAN+rVV10": {"on_each_member's_sign": {"agree": 2, "disagree": 0}, "on_each_pair's_order": {"agree": 0, "disagree": 1}, "mean_difference": 0.04, "mean_absolute_difference_as_percent_of_the_mean_size": 42.3, "mean_absolute_difference_in_changes_between_members_as_percent_of_their_mean_size": 200.0}, "ωB97M-V on a cluster against r²SCAN+rVV10": {"on_each_member's_sign": {"agree": 2, "disagree": 0}, "on_each_pair's_order": {"agree": 1, "disagree": 0}, "mean_difference": 0.225, "mean_absolute_difference_as_percent_of_the_mean_size": 43.3, "mean_absolute_difference_in_changes_between_members_as_percent_of_their_mean_size": 4.5}}}, {"quantity": "the saddle's energy from the gas, in eV", "methods_and_checks": ["Plane-wave PAW DFT on slabs in the DFT code, with no zero-point terms. A learned potential proposed the structures, r²SCAN+rVV10 converged them, and any other method is a single point on those. This sort of step missed our check against measurements. Against 3 measured activation energies of hydrides' and HCl's sticking on Si(001) and Ge(001), with zero-point terms added and the lowest of our mechanisms for each, r²SCAN+rVV10 was off by 0.33 eV on average (98% of their mean size), and too low in each. On the same structures the error was 0.26 eV (77%) in HSE06-D3(BJ), 0.21 eV (62%) in rev-vdW-DF2, 0.19 eV (57%) in RPBE. An apparent activation energy of sticking is only a rough measure of the saddle's energy from the gas. RPBE has no dispersion term, so can put a state that dispersion binds, as it does a large adsorbed molecule, far too high. The methods' agreement is therefore also counted without it. A value “on a cluster” is a hybrid's on the slab, corrected to the named method on a cluster that is cut from it, and so isn't independent of that hybrid's."], "members": [{"member": "(001)-2×1, at the two atoms of one dimer (bare Ge and bare Ge)", "note": "Its own record lists a doubt.", "r²SCAN+rVV10": -0.28, "HSE06-D3(BJ)": -0.29, "rev-vdW-DF2": -0.16, "RPBE": 0.45, "ωB97M-V on a cluster": -0.04}, {"member": "(110), at two bonded surface atoms (bare Ge and bare Ge)", "note": "Its own record lists a doubt.", "r²SCAN+rVV10": -0.18, "HSE06-D3(BJ)": -0.18, "rev-vdW-DF2": -0.06, "RPBE": 0.67, "ωB97M-V on a cluster": 0.05}], "agreement": {"margin": 0.03, "all methods but RPBE and ωB97M-V on a cluster": {"on_each_member's_sign": {"agree": 2, "disagree": 0}, "on_each_pair's_order": {"agree": 1, "disagree": 0}}, "all methods": {"on_each_member's_sign": {"agree": 0, "disagree": 2}, "on_each_pair's_order": {"agree": 1, "disagree": 0}}, "HSE06-D3(BJ) against r²SCAN+rVV10": {"on_each_member's_sign": {"agree": 2, "disagree": 0}, "on_each_pair's_order": {"agree": 1, "disagree": 0}, "mean_difference": -0.005, "mean_absolute_difference_as_percent_of_the_mean_size": 2.2, "mean_absolute_difference_in_changes_between_members_as_percent_of_their_mean_size": 10.0}, "rev-vdW-DF2 against r²SCAN+rVV10": {"on_each_member's_sign": {"agree": 2, "disagree": 0}, "on_each_pair's_order": {"agree": 1, "disagree": 0}, "mean_difference": 0.12, "mean_absolute_difference_as_percent_of_the_mean_size": 52.2, "mean_absolute_difference_in_changes_between_members_as_percent_of_their_mean_size": 0.0}, "RPBE against r²SCAN+rVV10": {"on_each_member's_sign": {"agree": 0, "disagree": 2}, "on_each_pair's_order": {"agree": 1, "disagree": 0}, "mean_difference": 0.79, "mean_absolute_difference_as_percent_of_the_mean_size": 343.5, "mean_absolute_difference_in_changes_between_members_as_percent_of_their_mean_size": 120.0}, "ωB97M-V on a cluster against r²SCAN+rVV10": {"on_each_member's_sign": {"agree": 1, "disagree": 1}, "on_each_pair's_order": {"agree": 1, "disagree": 0}, "mean_difference": 0.235, "mean_absolute_difference_as_percent_of_the_mean_size": 102.2, "mean_absolute_difference_in_changes_between_members_as_percent_of_their_mean_size": 10.0}}}, {"quantity": "the adsorption energy, in eV", "methods_and_checks": ["Plane-wave PAW DFT on slabs in the DFT code, with no zero-point terms. A learned potential proposed the structures, r²SCAN+rVV10 converged them, and any other method is a single point on those. This sort of step missed our check against measurements. Against 3 measured activation energies of hydrides' and HCl's sticking on Si(001) and Ge(001), with zero-point terms added and the lowest of our mechanisms for each, r²SCAN+rVV10 was off by 0.33 eV on average (98% of their mean size), and too low in each. On the same structures the error was 0.26 eV (77%) in HSE06-D3(BJ), 0.21 eV (62%) in rev-vdW-DF2, 0.19 eV (57%) in RPBE. An apparent activation energy of sticking is only a rough measure of the saddle's energy from the gas. RPBE has no dispersion term, so can put a state that dispersion binds, as it does a large adsorbed molecule, far too high. The methods' agreement is therefore also counted without it. A value “on a cluster” is a hybrid's on the slab, corrected to the named method on a cluster that is cut from it, and so isn't independent of that hybrid's."], "members": [{"member": "(001)-2×1, at the two atoms of one dimer (bare Ge and bare Ge)", "note": "Its own record lists a doubt.", "r²SCAN+rVV10": -0.91, "HSE06-D3(BJ)": -1.06, "rev-vdW-DF2": -0.7, "RPBE": 0.07, "ωB97M-V on a cluster": -0.9}, {"member": "(110), at two bonded surface atoms (bare Ge and bare Ge)", "note": "Its own record lists a doubt.", "r²SCAN+rVV10": -0.59, "HSE06-D3(BJ)": -0.75, "rev-vdW-DF2": -0.41, "RPBE": 0.37, "ωB97M-V on a cluster": -0.59}], "agreement": {"margin": 0.03, "all methods but RPBE and ωB97M-V on a cluster": {"on_each_member's_sign": {"agree": 2, "disagree": 0}, "on_each_pair's_order": {"agree": 1, "disagree": 0}}, "all methods": {"on_each_member's_sign": {"agree": 0, "disagree": 2}, "on_each_pair's_order": {"agree": 1, "disagree": 0}}, "HSE06-D3(BJ) against r²SCAN+rVV10": {"on_each_member's_sign": {"agree": 2, "disagree": 0}, "on_each_pair's_order": {"agree": 1, "disagree": 0}, "mean_difference": -0.155, "mean_absolute_difference_as_percent_of_the_mean_size": 20.7, "mean_absolute_difference_in_changes_between_members_as_percent_of_their_mean_size": 3.1}, "rev-vdW-DF2 against r²SCAN+rVV10": {"on_each_member's_sign": {"agree": 2, "disagree": 0}, "on_each_pair's_order": {"agree": 1, "disagree": 0}, "mean_difference": 0.195, "mean_absolute_difference_as_percent_of_the_mean_size": 26.0, "mean_absolute_difference_in_changes_between_members_as_percent_of_their_mean_size": 9.4}, "RPBE against r²SCAN+rVV10": {"on_each_member's_sign": {"agree": 0, "disagree": 2}, "on_each_pair's_order": {"agree": 1, "disagree": 0}, "mean_difference": 0.97, "mean_absolute_difference_as_percent_of_the_mean_size": 129.3, "mean_absolute_difference_in_changes_between_members_as_percent_of_their_mean_size": 6.3}, "ωB97M-V on a cluster against r²SCAN+rVV10": {"on_each_member's_sign": {"agree": 2, "disagree": 0}, "on_each_pair's_order": {"agree": 1, "disagree": 0}, "mean_difference": 0.005, "mean_absolute_difference_as_percent_of_the_mean_size": 0.7, "mean_absolute_difference_in_changes_between_members_as_percent_of_their_mean_size": 3.1}}}, {"quantity": "the reaction energy, in eV", "methods_and_checks": ["Plane-wave PAW DFT on slabs in the DFT code, with no zero-point terms. A learned potential proposed the structures, r²SCAN+rVV10 converged them, and any other method is a single point on those. This sort of step missed our check against measurements. Against 3 measured activation energies of hydrides' and HCl's sticking on Si(001) and Ge(001), with zero-point terms added and the lowest of our mechanisms for each, r²SCAN+rVV10 was off by 0.33 eV on average (98% of their mean size), and too low in each. On the same structures the error was 0.26 eV (77%) in HSE06-D3(BJ), 0.21 eV (62%) in rev-vdW-DF2, 0.19 eV (57%) in RPBE. An apparent activation energy of sticking is only a rough measure of the saddle's energy from the gas. RPBE has no dispersion term, so can put a state that dispersion binds, as it does a large adsorbed molecule, far too high. The methods' agreement is therefore also counted without it. A value “on a cluster” is a hybrid's on the slab, corrected to the named method on a cluster that is cut from it, and so isn't independent of that hybrid's."], "members": [{"member": "(001)-2×1, at the two atoms of one dimer (bare Ge and bare Ge)", "note": "Its own record lists a doubt.", "r²SCAN+rVV10": -2.36, "HSE06-D3(BJ)": -2.54, "rev-vdW-DF2": -1.95, "RPBE": -1.17, "ωB97M-V on a cluster": -2.49}, {"member": "(110), at two bonded surface atoms (bare Ge and bare Ge)", "note": "Its own record lists a doubt.", "r²SCAN+rVV10": -2.28, "HSE06-D3(BJ)": -2.5, "rev-vdW-DF2": -1.87, "RPBE": -0.97, "ωB97M-V on a cluster": -2.44}], "agreement": {"margin": 0.03, "all methods but RPBE and ωB97M-V on a cluster": {"on_each_member's_sign": {"agree": 2, "disagree": 0}, "on_each_pair's_order": {"agree": 1, "disagree": 0}}, "all methods": {"on_each_member's_sign": {"agree": 2, "disagree": 0}, "on_each_pair's_order": {"agree": 1, "disagree": 0}}, "HSE06-D3(BJ) against r²SCAN+rVV10": {"on_each_member's_sign": {"agree": 2, "disagree": 0}, "on_each_pair's_order": {"agree": 1, "disagree": 0}, "mean_difference": -0.2, "mean_absolute_difference_as_percent_of_the_mean_size": 8.6, "mean_absolute_difference_in_changes_between_members_as_percent_of_their_mean_size": 50.0}, "rev-vdW-DF2 against r²SCAN+rVV10": {"on_each_member's_sign": {"agree": 2, "disagree": 0}, "on_each_pair's_order": {"agree": 1, "disagree": 0}, "mean_difference": 0.41, "mean_absolute_difference_as_percent_of_the_mean_size": 17.7, "mean_absolute_difference_in_changes_between_members_as_percent_of_their_mean_size": 0.0}, "RPBE against r²SCAN+rVV10": {"on_each_member's_sign": {"agree": 2, "disagree": 0}, "on_each_pair's_order": {"agree": 1, "disagree": 0}, "mean_difference": 1.25, "mean_absolute_difference_as_percent_of_the_mean_size": 53.9, "mean_absolute_difference_in_changes_between_members_as_percent_of_their_mean_size": 150.0}, "ωB97M-V on a cluster against r²SCAN+rVV10": {"on_each_member's_sign": {"agree": 2, "disagree": 0}, "on_each_pair's_order": {"agree": 1, "disagree": 0}, "mean_difference": -0.145, "mean_absolute_difference_as_percent_of_the_mean_size": 6.3, "mean_absolute_difference_in_changes_between_members_as_percent_of_their_mean_size": 37.5}}}]}